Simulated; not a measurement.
{"formula": "Ni7(PO4)6", "space_group": "P-1", "property": "band gap", "method": {"name": "HSE06, without phonons or spin–orbit coupling", "program": "dft", "known_error": "In our tests HSE06 and r²SCAN disagreed on which magnets are half-metals, as on Co₂MnSi and Co₂FeSi, and we have no test of one spin's gap against measurement."}, "notes": ["HSE06 exaggerates a metal's splitting of the spins, and can make a half-metal of one that really has no such gap, or no moments.", "The calculation keeps the crystal's symmetry, so it could miss a gap that needs orbitals or charges to order, or atoms to pair.", "The remaining notes are on the crystal's structure and ground state.", "r²SCAN+U can choose the wrong magnetic order, or give one to a crystal that really has none."], "caution": "The crystal's structure or ground state is in some doubt; see the notes after the results.", "structure": {"cell": {"a": 6.25, "b": 7.846, "c": 9.171, "alpha": 104.92, "beta": 108.49, "gamma": 100.94}, "sites": [["Ni", "1a", 0, 0, 0], ["Ni", "2i", 0.0484, 0.7148, 0.5176], ["Ni", "2i", 0.2639, 0.8042, 0.2734], ["Ni", "2i", 0.3842, 0.4564, 0.1119], ["P", "2i", 0.0941, 0.5933, 0.8351], ["P", "2i", 0.2316, 0.1355, 0.7737], ["P", "2i", 0.4003, 0.237, 0.3756], ["O", "2i", 0.0145, 0.1802, 0.6675], ["O", "2i", 0.0672, 0.5515, 0.6556], ["O", "2i", 0.1202, 0.7882, 0.9283], ["O", "2i", 0.1245, 0.5361, 0.1612], ["O", "2i", 0.2109, 0.9329, 0.7109], ["O", "2i", 0.2324, 0.1842, 0.9492], ["O", "2i", 0.2572, 0.2825, 0.4799], ["O", "2i", 0.2735, 0.0462, 0.2386], ["O", "2i", 0.3116, 0.5331, 0.9168], ["O", "2i", 0.367, 0.7656, 0.4972], ["O", "2i", 0.4597, 0.2511, 0.7722], ["O", "2i", 0.458, 0.3808, 0.3007]], "relaxed_in": "r²SCAN+U (U = 2.4 eV on Ni)", "starting_structure": "a calculated one from the Materials Project"}, "values": {"band_gap_eV": 0.0, "gap_of_one_spin_eV": 4.65, "sizes_of_the_largest_moments_within_atomic_spheres_μB": {"Ni": 1.71, "O": 0.27}}, "ground_state": {"method": "r²SCAN+U", "program": "dft", "energy_above_hull_meV_per_atom": 86, "band_gap_eV": 0.0, "magnetic_order": "ferromagnetic", "kind_of_order_is_decided_in_this_method": false}, "notes_on_the_results": {"notes": ["It is a half-metal in HSE06: the minority spin has a gap of 4.65 eV, with the Fermi level about 0.7 eV above the gap's lower edge.", "In r²SCAN+U it is a half-metal too.", "The remaining notes are on the crystal's structure and ground state.", "The magnetic order is undecided, since the lowest states are too close to rank with confidence.", "The ground state's Fermi level lies about 0.6 eV below a gap of about 2.5 eV, with 4 holes between them for every 37 atoms.", "The crystal comes out as a metal with its U, which suits insulators: a U favours moments, and an order of charges or orbitals that would open a gap can be missed."]}, "run_times": {"this_property": ["HSE06 single point with band energies, 2 runs (37 atoms, 45 k-points, bands at 13 k-points, spin-polarised): 20 to 25 min each on 32 vCPUs.", "PBEsol+U single point, 2 runs (37 atoms, 8 k-points, spin-polarised): 22 to 31 s each on 4 vCPUs (Intel Xeon).", "PBEsol+U search for the lowest filling of the orbitals (37 atoms, 8 k-points, spin-polarised, light settings): 5.5 min on 4 vCPUs (Intel Xeon Platinum 8259CL).", "Together these used 24 vCPU-hours."]}}